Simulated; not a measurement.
{"formula": "InGaO3", "space_group": "P6_3/mmc", "property": "point defect", "of": {"defect": "interstitial In"}, "method": {"name": "HSE06 supercell at one k-point, with the atoms relaxed from where r²SCAN left them after a search in PBEsol, and corrected for its size, with r²SCAN's changes of energy in a larger supercell of 190 atoms", "program": "VASP 6.6.1, with our DFT code for the band gap and the permittivities, and pydefect 0.10.1 for the correction", "known_error": "This sort of defect wasn't checked systematically, but donors' levels deeper than 0.1 eV were 0.3 eV from measured ones on average, and anion vacancies' 0.5 eV; those tests had no larger supercell and no relaxation in the hybrid."}, "notes": ["Charges from +3 to +1 were calculated, in a supercell of 90 atoms whose images lie 10.0 Å apart. There, at one mean-value k-point, away from Γ, VASP relaxed ten defect structures with PBEsol, and then, with r²SCAN, the best at each charge that the defect held. A relaxation stops, often at its first step in the second functional, once it is predicted to gain under 4 meV more in the first or 8 meV in the second, and that gain is counted. One that runs out of steps may have up to 50 meV left. The size correction (after Kumagai and Oba) uses a static permittivity of 9.6 to 16.1 by axis.", "Each charge's spin was chosen at a k-point that splits degenerate levels, and in PBEsol unless another came close there, so a higher one may be the true one. Only its likeliest places were calculated, so a lower one may have been missed. Only the nearest neighbours are listed, so longer bonds may be left out.", "The remaining notes are on the crystal's structure and ground state.", "The gap of an oxide of Zn, Cd, In or tetravalent Sn in r²SCAN is often half the real one."], "caution": "Some of these results are doubtful; see the notes after them.", "values": {"host_band_gap_eV": 3.28, "stable_charges": null, "transition_levels": [{"charges": "+3/+2", "above_valence_band_eV": null, "below_conduction_band_eV": null}, {"charges": "+2/+1", "above_valence_band_eV": null, "below_conduction_band_eV": null}, {"charges": "+1/0", "above_valence_band_eV": null, "below_conduction_band_eV": null}]}, "structure": {"cell": {"a": 3.321, "c": 12.045}, "sites": [["In", "2a", 0, 0, 0], ["Ga", "2c", "1/3", "2/3", 0.25], ["O", "2b", 0, 0, 0.25], ["O", "4f", "1/3", "2/3", 0.0875]], "relaxed_in": "r²SCAN", "starting_structure": "a measured one from the Crystallography Open Database"}, "ground_state": {"method": "r²SCAN", "program": "our DFT code", "energy_above_hull_meV_per_atom": 0, "magnetic_order": "none"}, "notes_on_the_results": {"notes": ["VASP then relaxed the perfect cell and three of the defect's structures in HSE06, on the same lattice. The perfect cell's atoms hardly moved. The valence-band top is the perfect cell's highest level, moved by r²SCAN's step from its k-point to the true top, and the gap of 3.3 eV is HSE06's by our DFT code.", "The study in r²SCAN has these doubts. Whether a charge more negative than +1 is stable isn't known, since that turns on an energy that this method can't give. The hybrid started only from its structures, so a level beside a charge of 0 isn't settled here either.", "A carrier is widely spread in the hybrid. In so small a cell its exchange with itself and the size correction then make its level too deep, so that isn't settled.", "With r²SCAN, VASP also relaxed the states that are stable or nearly so in a larger supercell, of 190 atoms whose images lie 13.8 Å apart, and corrected them likewise. That changed their energies by −0.27 eV at +3, −0.26 eV at +2 and −0.29 eV at +1. HSE06 wasn't run in that cell, and its energies at those charges are given the same changes.", "As the Fermi level rises through the gap, the defect's charge seems to go from +3 to +2, then +1, then 0. (+3/+2) isn't settled, and came out 3.04 eV above the valence-band top and 0.24 eV below the conduction-band bottom. (+2/+1) isn't settled: at a charge of +1, a further electron may well be held like the one before it, but this method can't show by how much. (+1/0) isn't settled: at a charge of +1, a further electron may well be held like the one before it, but this method can't show by how much. It isn't known whether the defect can turn negative.", "Counting from the valence-band top, the study from r²SCAN's energies, in the same gap, has (+3/+1) not settled; (+1/0) not settled. Not all of that study's levels are settled.", "At a charge of +3, it has 7 O at 2.03 to 2.47 Å. At a charge of +2, with one unpaired electron, it has 6 O at 2.03 to 2.32 Å.", "The defect's own relaxation in HSE06 gained 0.04 eV at +3, 0.06 eV at +2 and 0.08 eV at +1. At a charge of +2 a carrier has a wide orbital, which in so small a cell gains up to 0.13 eV too much by exchange with itself, so it may be bound that much less.", "The following capture's numbers are only for information, and aren't settled, since its level isn't. At a charge of +2 the defect can capture a hole from the valence-band top, which frees 3.04 eV. The atoms then move, by 1.6 amu^½ Å in mass-weighted distance, and give 0.24 eV to phonons, so the emission peaks at 2.80 eV. Of that relaxation, 0.23 eV is the correction for the cell's size, mostly for the ions' polarisation beyond it. The motion and its forces are only those within the cell. They relax too little within the cell for the phonons' energy to be told from noise, but by a classical estimate the band is 0.26 eV wide at half its height at 300 K. The two states' parabolas cross 8.1 eV up, which is the classical barrier to capture without light. Any error in HSE06's gap passes into these energies.", "These further numbers aren't settled. By HSE06's own states, at +3, +2 and +1, (+2/+1) lies 0.01 eV inside the conduction band. The energy of so spread an electron depends on the cell. At its one k-point, the perfect crystal's lowest empty level lies 0.85 eV above the conduction-band bottom, and the electron gains up to 0.13 eV by exchange with itself.", "HSE06 often makes so wide a gap too narrow, by a few tenths of an eV or, in the widest, by over 2 eV, so levels may lie further from one edge or both than is given, and one just inside the true gap may be missed."]}, "run_times": {"this_property": ["Our DFT code, r²SCAN single point (10 atoms, 98 k-points): 6 s on 4 vCPUs (Intel Xeon Platinum 8259CL).", "Our DFT code, HSE06 single point with band energies (10 atoms, 98 k-points, bands at 5 k-points): 22 s on 16 vCPUs (AMD EPYC).", "Our DFT code, r²SCAN single point with band energies (10 atoms, 243 k-points, bands at 4 k-points): 4 s on 4 vCPUs (AMD EPYC 9R05).", "Our DFT code, r²SCAN DFPT Γ-point phonons, permittivity and Born charges with their ground state (10 atoms, 192 k-points, further k-points of its own for the field's response): 4 s on one H100 GPU.", "pydefect, finite-size charge corrections, 23 runs: 2 to 17 s each on 4 vCPUs (AMD EPYC), summing to 69 s.", "Its runs, timed or not, include those on the perfect crystal, and the semilocal search for the defect's structures."]}}